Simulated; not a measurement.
{"property": "binding energies and charge levels of a defect pair", "host": "α-Al₂O₃", "formula": "Al2O3", "space_group": "R-3c", "defect": "Cl on a site of O next to La on a site of Al", "symbol": "Cl_O–La_Al", "method": "The defects' values and the gaps are calculated by DFT, and not measured. The main ones are the hybrid HSE06's, with PBE0's and r²SCAN's beside them where those were obtained. The program is the DFT code, a plane-wave PAW code, at 420 eV, with one mean-value k-point in each supercell. In every functional the cell is held at r²SCAN's lattice, and the host's sites and the distances between them are r²SCAN's. At each charge r²SCAN relaxed many starts in the small cell (sites, bonds made or broken, spins and random moves), and the best of those in the main cell. HSE06 then relaxed the best few at the charges that might be stable, with further starts where a carrier might settle on one atom. PBE0, whose gap is wider, relaxed HSE06's lowest states again. Charged cells have Kumagai and Oba's correction (Phys. Rev. B 89, 195205), by our own code, with the static permittivity. Band edges are the perfect crystal's in the same functional, a hybrid's from a coarse mesh plus r²SCAN's change to a fine one, and they aren't shifted to the measured gap. A state of the pair counts only if its parts' own sites are within 1.33 times the shortest distance between such sites, or a guest that has left its site is itself that near. A charge that had seemed stable with them further apart had a second search, for nearest pairs alone. Some of the pair's states weren't run in PBE0 or the large cell. A hybrid's band edges have the atoms where its own relaxed perfect supercell has them. As a check of the size, r²SCAN's lowest structures were relaxed again in the large cell. There is no spin–orbit coupling, dispersion term or vibrational energy. Each run's spin is collinear and fixed. Open shells with no net spin were tried only on dangling bonds in a covalent crystal, or where some moments had turned over by themselves. Holes on separate anions were mostly tried only with parallel spins, so their net spin is undecided.", "known_error": "Against 60 measured levels of pairs, most of them in Si and none a deep one in an oxide, this method's HSE06 missed by 0.09 eV on average and by at most 0.42, so close levels or spins may be in the wrong order, and 14 of the 60 came out metastable or at or beyond a band's edge. Against 18 measured binding energies HSE06 missed by 0.21 eV on average and by at most 0.74, nearly always binding too strongly. Other functionals' values weren't checked against measurements. Levels in wide-gap oxides and nitrides are probably less sure, since they move with the share of exact exchange. The large cell moved about 95% of r²SCAN's levels and bindings by 0.09 eV or less, though it tends to move a layered host's further. Searching 61 defects again, with three times the random moves, found a lower state in HSE06 for 5 of them, by 0.2 to 0.5 eV, and at 7 of 183 stable charges.", "definitions": "The two parts are nearest neighbours of their kinds of site, and an interstitial lies beside its partner or on an atom beside it. A binding energy is the separate parts' energy less the pair's, so it's positive where they attract. At a fixed charge the parts share it in the cheapest way that their counted states allow, which may leave a hole (h⁺) or an electron (e⁻) to the crystal. At a given Fermi level each has its own stable charge, and electrons come and go at that level. A neutral defect is the lowest of its neutral state and its charged ones with their carriers given to the crystal, at the band's edge or self-trapped. Each charge has the lowest sites, shape and spin that were found for it, so a level may join states on unlike sites. Levels are thermodynamic. Stable charges, structures and unlabelled values are HSE06's. A level at or just beyond an edge is of a localised state, and may lie inside the real gap, above all where HSE06's is too narrow. Another functional's values are for the same charges, from its own valence band, and may lie outside its own gap. They're left out where no such state was obtained in it, or its lowest isn't counted. A state isn't counted if a carrier has over 30% of its weight spread on the far half of the atoms, so shallow, hydrogen-like levels are missing, and such a donor or acceptor shows as charged across the gap. Nor is one in which the host breaks down at an extreme charge, by joining its anions with more holes than the parts bring or by further atoms leaving their sites, though most that have a milder charge's shape do count, as do most pairs with v_O at +2. Such states weren't searched in full. Where a note says that a state is so much lower as another defect, with its parts further apart or in a distorted cell, that is before any charge correction. A state's energy is its cell's less the perfect cell's, with its electrons exchanged at the valence band's top and no reservoir for its atoms. Its nearest atoms are in Å from its middle. An atom's moment is the spin in its share of the cell, which can be a neighbour's dangling bond's. A small v is a vacancy.", "notes_with_values_in_HSE06_unless_they_name_another_method": ["Some of these results are doubtful; see the notes after them."], "band_gap_eV": {"HSE06": 8.11, "PBE0": 8.86, "r2SCAN": 7.14}, "binding_energies": {"at_fixed_charge": [{"reaction": "Cl_O(+1) + La_Al(+1) → Cl_O–La_Al(+2)", "binding_eV": {"HSE06": 0.48, "PBE0": 0.48, "r2SCAN": 0.39, "r2SCAN_in_the_large_cell": 0.45}}, {"reaction": "Cl_O(+1) + La_Al(0) → Cl_O–La_Al(+1)", "binding_eV": {"HSE06": 0.68, "PBE0": 0.68, "r2SCAN": 0.7, "r2SCAN_in_the_large_cell": 0.74}}, {"reaction": "Cl_O(-1) + La_Al(0) → Cl_O–La_Al(-1)", "binding_eV": {"HSE06": 0.5, "r2SCAN": 0.62}}], "by_fermi_level_in_HSE06": [{"fermi_level": "the valence band's top", "reaction": "Cl_O(+1) + La_Al(+2) + e⁻ → Cl_O–La_Al(+2)", "doubt": "Undecided, since in HSE06 it would move by +2.3 eV with the rearranged states that aren't counted.", "binding_eV": {"HSE06": 0.11}}, {"fermi_level": "mid-gap", "reaction": "Cl_O(+1) + La_Al(0) → Cl_O–La_Al(+1)", "binding_eV": {"HSE06": 0.68}}, {"fermi_level": "the conduction band's bottom", "reaction": "Cl_O(-1) + La_Al(0) → Cl_O–La_Al(-1)", "binding_eV": {"HSE06": 0.5}}], "between_neutral_defects_in_HSE06": {"binding_eV": {"HSE06": 0.68}, "with_their_carriers_in_the_crystal": ["Cl_O–La_Al(+1)", "Cl_O(+1)"]}, "further_apart_in_r2SCAN": {"charge": 1, "about": "Some pairings beyond nearest neighbours, on the nearest pair's kinds of site, each relaxed once at its spin, with no search. A negative energy means that it's bound more strongly.", "pairings": [{"sites_apart_Å": 3.22, "energy_above_the_nearest_pair_eV": {"r2SCAN": 0.33}}, {"sites_apart_Å": 3.43, "energy_above_the_nearest_pair_eV": {"r2SCAN": 0.32}}, {"sites_apart_Å": 3.56, "energy_above_the_nearest_pair_eV": {"r2SCAN": 0.7}}, {"sites_apart_Å": 3.86, "energy_above_the_nearest_pair_eV": {"r2SCAN": 0.44}}, {"sites_apart_Å": 4.16, "energy_above_the_nearest_pair_eV": {"r2SCAN": 0.68}}, {"sites_apart_Å": 4.33, "energy_above_the_nearest_pair_eV": {"r2SCAN": 0.82}}]}}, "stable_charges_in_HSE06": [2, 1, -1], "charge_transition_levels": [{"transition": "(+2/+1)", "above_valence_band_eV": {"HSE06": 0.58, "PBE0": 0.96, "r2SCAN": -0.01, "r2SCAN_in_the_large_cell": -0.01}, "below_conduction_band_in_HSE06_eV": 7.53}, {"transition": "(+1/-1)", "above_valence_band_eV": {"HSE06": 7.88, "r2SCAN": 7.13}, "below_conduction_band_in_HSE06_eV": 0.23}], "levels_of_metastable_charges_between": [{"transition": "(0/-1)", "above_valence_band_eV": {"HSE06": 7.65, "r2SCAN": 7.07}, "below_conduction_band_in_HSE06_eV": 0.46}], "parts_alone": {"Cl_O": {"stable_charges_in_HSE06": [1, -1], "charge_transition_levels": [{"transition": "(+1/-1)", "above_valence_band_eV": {"HSE06": 7.79, "PBE0": 8.18, "r2SCAN": 7.09, "r2SCAN_in_the_large_cell": 7.08}, "below_conduction_band_in_HSE06_eV": 0.32}], "levels_of_metastable_charges_between": [{"transition": "(0/-1)", "above_valence_band_eV": {"HSE06": 7.27, "PBE0": 7.66, "r2SCAN": 6.64, "r2SCAN_in_the_large_cell": 6.63}, "below_conduction_band_in_HSE06_eV": 0.84}]}, "La_Al": {"stable_charges_in_HSE06": [2, 1, 0], "charge_transition_levels": [{"transition": "(+2/+1)", "above_valence_band_eV": {"HSE06": 0.37, "PBE0": 0.74, "r2SCAN": -0.15, "r2SCAN_in_the_large_cell": -0.14}, "below_conduction_band_in_HSE06_eV": 7.74}, {"transition": "(+1/0)", "above_valence_band_eV": {"HSE06": 0.78, "PBE0": 1.16, "r2SCAN": 0.3, "r2SCAN_in_the_large_cell": 0.28}, "below_conduction_band_in_HSE06_eV": 7.33}]}}, "states": [{"method": "HSE06", "charge": 4, "stable_for_fermi_levels_eV": null, "net_spin_μB": 1, "structure": "One La lies 0.74 Å from a 6-fold site of Al, with 10 O at 2.14 to 2.99 Å and 1 Cl at 2.65 Å. One Cl lies on a 4-fold site of O, with 3 Al at 2.14 to 2.27 Å, 1 La at 2.65 Å and 6 O at 2.68 to 2.77 Å. Those two atoms are 2.65 Å apart. Its largest moments, in μB, are -0.62 on O, 0.56 on O, 0.47 on O, 0.44 on O, 0.33 on O and -0.26 on O. With opposed moments it may be a broken-symmetry stand-in, in which case the true spin state and the gaps to other spins may differ.", "energy_eV": {"HSE06": -6227.342}, "of_which_Kumagai_Oba_correction_eV": 3.509}, {"method": "HSE06", "charge": 3, "stable_for_fermi_levels_eV": null, "net_spin_μB": 0, "structure": "One La lies 0.69 Å from a 6-fold site of Al, with 10 O at 2.16 to 3.01 Å and 1 Cl at 2.65 Å. One Cl lies on a 4-fold site of O, with 3 Al at 2.14 to 2.25 Å, 1 La at 2.65 Å and 6 O at 2.68 to 2.76 Å. Those two atoms are 2.65 Å apart. Its largest moments, in μB, are -0.60 on O, 0.55 on O, 0.34 on O and -0.28 on O. With opposed moments it may be a broken-symmetry stand-in, in which case the true spin state and the gaps to other spins may differ.", "energy_eV": {"HSE06": -6227.864}, "of_which_Kumagai_Oba_correction_eV": 2.182}, {"method": "HSE06", "charge": 2, "stable_for_fermi_levels_eV": [0.0, 0.58], "net_spin_μB": 1, "structure": "One La lies 0.70 Å from a 6-fold site of Al, with 10 O at 2.15 to 3.02 Å and 1 Cl at 2.66 Å. One Cl lies on a 4-fold site of O, with 3 Al at 2.14 to 2.25 Å, 1 La at 2.66 Å and 6 O at 2.69 to 2.75 Å. Those two atoms are 2.66 Å apart. Its largest moments, in μB, are 0.55 on O and 0.34 on O.", "energy_eV": {"HSE06": -6227.873}, "of_which_Kumagai_Oba_correction_eV": 1.158, "nearest_atoms": ["La 0.44 -0.76 -1.00", "Cl -0.44 0.76 1.00", "Al 0.52 2.39 2.01", "O 1.48 1.11 -1.15", "Al -2.36 0.82 0.01", "O -1.69 -0.47 -1.23", "O 1.37 -2.72 -1.22", "Al 0.50 -0.72 2.40", "O -0.31 -1.97 1.08", "O 1.92 -0.60 1.08", "O 1.16 -4.77 -1.01"], "next_state_found": {"method": "HSE06", "higher_by_eV": {"HSE06": 0.22}, "net_spin_μB": 1, "structure": "One La lies 0.71 Å from a 6-fold site of Al, with 9 O at 2.09 to 3.02 Å and 1 Cl at 2.65 Å. One Cl lies on a 4-fold site of O, with 3 Al at 2.14 to 2.24 Å, 1 La at 2.65 Å and 7 O at 2.69 to 2.77 Å. Those two atoms are 2.65 Å apart. Its largest moments, in μB, are 0.52 on O and 0.37 on O."}}, {"method": "HSE06", "charge": 1, "stable_for_fermi_levels_eV": [0.58, 7.88], "net_spin_μB": 0, "structure": "One La lies 0.71 Å from a 6-fold site of Al, with 9 O at 2.11 to 3.00 Å and 1 Cl at 2.66 Å. One Cl lies on a 4-fold site of O, with 3 Al at 2.14 to 2.24 Å, 1 La at 2.66 Å and 7 O at 2.68 to 2.77 Å. Those two atoms are 2.66 Å apart.", "energy_eV": {"HSE06": -6227.294}, "of_which_Kumagai_Oba_correction_eV": 0.439, "nearest_atoms": ["La 0.43 -0.73 -1.02", "Cl -0.43 0.73 1.02", "O 1.43 -2.58 -1.17", "Al 0.55 2.35 2.01", "O 1.54 1.11 -1.15", "O -1.71 -0.52 -1.23", "Al -2.34 0.77 0.00", "Al 0.53 -0.77 2.38", "O -0.28 -2.00 1.08"]}, {"method": "HSE06", "charge": 0, "stable_for_fermi_levels_eV": null, "net_spin_μB": 1, "structure": "One La lies 0.71 Å from a 6-fold site of Al, with 8 O at 2.17 to 2.82 Å and 1 Cl at 2.61 Å. One Cl lies on a 4-fold site of O, with 3 Al at 2.13 to 2.25 Å, 1 La at 2.61 Å and 3 O at 2.70 to 2.75 Å. Those two atoms are 2.61 Å apart. Its largest moments, in μB, are 0.31 on La and 0.21 on Al.", "energy_eV": {"HSE06": -6219.178}, "of_which_Kumagai_Oba_correction_eV": 0}, {"method": "HSE06", "charge": -1, "stable_for_fermi_levels_eV": [7.88, 8.11], "net_spin_μB": 0, "structure": "One O lies between the sites, with 3 Al at 1.89 to 1.91 Å, 1 O at 2.13 Å, 1 La at 2.26 Å and 1 Cl at 2.44 Å. One La lies 0.69 Å from a 6-fold site of Al, with 9 O at 2.18 to 2.95 Å, 1 Al at 2.76 Å and 1 Cl at 2.84 Å. One Cl lies 0.53 Å from a 4-fold site of O, with 3 Al at 2.11 to 2.21 Å, 7 O at 2.44 to 2.70 Å and 1 La at 2.84 Å. A 4-fold site of O is empty, 1.36 Å from the O, 1.49 Å from the La and 3.23 Å from the Cl.", "energy_eV": {"HSE06": -6211.525}, "of_which_Kumagai_Oba_correction_eV": -0.132, "nearest_atoms": ["O -0.53 0.91 0.15", "La 0.04 -1.08 -0.76", "Cl 1.29 0.05 1.53", "Al -0.09 1.55 -1.57", "Al -2.27 0.24 0.51", "Al -0.18 1.66 1.87", "Al -2.15 0.22 -2.31", "Al 2.90 0.17 0.19", "O -1.93 1.78 1.49", "O -0.83 -3.07 -0.94", "Al 0.02 -1.39 2.61", "O 2.23 -1.10 -1.02", "O -2.90 -1.13 -0.88", "O -0.70 3.13 -0.93", "O 1.76 -1.43 3.50", "O 1.65 1.57 3.55", "O -1.41 -1.23 1.36", "O -3.01 1.46 -0.85"], "next_state_found": {"method": "HSE06", "higher_by_eV": {"HSE06": 0.05}, "net_spin_μB": 0, "structure": "One Al lies between the sites, with 3 O at 1.79 to 1.84 Å. One Cl lies on a 4-fold site of O, with 3 Al at 2.16 to 2.28 Å, 1 La at 2.65 Å and 6 O at 2.68 to 2.78 Å. One La lies 0.66 Å from a 6-fold site of Al, with 8 O at 2.13 to 2.94 Å and 1 Cl at 2.65 Å. A 6-fold site of Al is empty, 1.12 Å from the Al, 3.20 Å from the Cl and 3.84 Å from the La."}}], "search": {"charges_tried": [-3, -2, -1, 0, 1, 2, 3, 4, 5], "r2SCAN_relaxations_in_the_small_cell": 583, "r2SCAN_relaxations_in_the_main_cell": 71, "HSE06_relaxations": 32}, "host_crystal": {"lattice": "relaxed in r²SCAN", "primitive_cell_Å": ["-4.7587 0.0000 0.0000", "2.3794 -4.1212 0.0000", "-2.3794 1.3737 4.3315"], "atoms_Å": ["Al -4.7587 0.0000 1.9243", "Al 0.0000 -2.7474 2.4072", "Al -2.3794 -1.3737 0.2415", "Al -2.3794 -1.3737 4.0901", "O -3.3008 0.0000 3.2487", "O -1.4579 -2.7474 1.0829", "O -3.1083 -2.8586 3.2487", "O -1.6504 0.1112 1.0829", "O -0.7289 -1.2626 3.2487", "O -4.0298 -1.4849 1.0829"], "static_permittivity_in_r2SCAN_xx_yy_zz": [9.3, 9.3, 11.3], "supercells": {"small": {"atoms": 80, "nearest_image_Å": 9.5}, "main": {"atoms": 190, "nearest_image_Å": 12.7, "matrix": [[-2, -3, -1], [0, 2, -1], [3, 0, -1]], "k_point": [0.23, -0.23, -0.25]}, "large": {"atoms": 380, "nearest_image_Å": 16.1}}}, "notes_on_the_results": {"notes_with_values_in_HSE06_unless_they_name_another_method": ["Cl_O–La_Al(-1) was, in r²SCAN, 0.41 eV lower with its parts further apart, which isn't counted.", "Cl_O–La_Al(-1) was, in HSE06, 0.40 eV lower with its parts further apart, which isn't counted.", "Cl_O–La_Al(-1) has more of the host's atoms off their sites than at +1, so its further carriers may be held by the rearranged host as much as by the defect.", "Cl_O–La_Al(+3) was, in r²SCAN, 0.47 eV lower with its parts further apart, which isn't counted.", "Cl_O–La_Al(+3) was, in HSE06, 1.11 eV lower with its parts further apart, which isn't counted.", "Cl_O–La_Al(-2) has a state in which atoms of the host have left their sites to take the further electrons, which isn't counted. It would lie under the more positive charges for a Fermi level above 8.05 eV.", "Cl_O–La_Al(+3) has a state in which atoms of the host have joined or left their sites, which isn't counted, whether the host or a guest holds the further holes. It would lie under the less positive charges for a Fermi level below 0.17 eV.", "Cl_O–La_Al(+4) has a state in which atoms of the host have joined or left their sites, which isn't counted, whether the host or a guest holds the further holes. It would lie under the less positive charges for a Fermi level below 0.14 eV.", "Cl_O–La_Al(+5) has a state in which atoms of the host have joined or left their sites, which isn't counted, whether the host or a guest holds the further holes. It would lie under the less positive charges for a Fermi level below 0.73 eV.", "Cl_O(-1) has more of the host's atoms off their sites than at +1, so its further carriers may be held by the rearranged host as much as by the defect."]}, "run_times": ["search of many r²SCAN relaxations, four at a time, in the small cell, 13 runs (80 atoms): 487 to 1,361 s each on 16 vCPUs (AMD EPYC, Intel Xeon).", "r²SCAN relaxation, in the main cell, 78 runs: 32 to 871 s each on 8 vCPUs (AMD EPYC, Intel Xeon).", "HSE06 band edges, in the primitive cell (10 atoms): 9 s on 32 vCPUs (AMD EPYC).", "r²SCAN band edges, in the primitive cell, 2 runs (10 atoms): 8 to 29 s each on 32 vCPUs (AMD EPYC).", "HSE06 relaxation, in the main cell, 26 runs: 5 to 17 s each on one H100.", "r²SCAN relaxation, in the large cell: 32 s on 32 vCPUs (AMD EPYC).", "r²SCAN relaxation, in the large cell, 4 runs: 5 to 11 s each on one H100.", "PBE0 relaxation, in the main cell, 5 runs: 5 to 12 s each on one H100.", "PBE0 band edges, in the primitive cell (10 atoms): 10 s on 32 vCPUs (AMD EPYC).", "HSE06 relaxation, in the main cell, 7 runs: 144 to 917 s each on 16 vCPUs (Intel Xeon).", "HSE06 band edges, in the primitive cell (10 atoms): 12 s on 16 vCPUs (Intel Xeon).", "PBE0 band edges, in the primitive cell (10 atoms): 36 s on 16 vCPUs (Intel Xeon)."]}